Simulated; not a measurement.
{"step": "Ni(CH3NC(CH3)NCH2)* → Ni* + CH3NC(CH3)NCH2*", "face": "δ-Ni₂Si(100)", "about": "Part of a network of reactions for the thermal atomic layer deposition of Ni2Si on itself. The slab was cut from the crystal at rev-vdW-DF2's lattice (a = 5.016, b = 3.715, c = 7.040 Å), and is 6.9 Å thick, with its lowest 44% of atoms held and Ni outermost. In rev-vdW-DF2 it had the lowest surface energy, by only 1 to 3%, of 57 endings of 9 low-index faces that aren't polar, each in its smallest cell, at chemical potentials midway between those of the film's equilibria with its two neighbouring solids. In rev-vdW-DF2's tests of this slab with Cl, CO and an adatom, a finer k-mesh than the energies' moved an energy of adsorption by up to 0.007 eV (0.5%), a wider cell (where the site was the same) by 0.009 eV (0.7%), and more held layers by 0.07 eV (5.0%), where the percentages are of those energies' mean size. The film is taken to be this form of the crystal, though it may grow in another, or be amorphous.", "method": "Plane-wave PAW DFT in our DFT code. rev-vdW-DF2 made the structures and vibrations, from starts that learned potentials proposed, and r²SCAN+rVV10, optB88-vdW and RPBE are single points on those structures. optB88-vdW is close kin to rev-vdW-DF2, so their agreement shows little, and RPBE has no dispersion, so it binds large fragments too weakly. A star marks what is adsorbed. Each fragment is alone in its cell on a clean face, where a film that grows is crowded and rough. Energies are electronic, with no zero-point energy unless they say so. The slab is Ni48Si24, with its lowest 32 atoms held, in a cell of 1.05 nm² by 25 Å, with a dipole correction. Its k-mesh is 2×2 shifted for structures and 3×3 for energies, which are extrapolated from a Gaussian smearing of 0.2 eV. Each energy had a search for lower electronic states. rev-vdW-DF2's also tested for a magnet, and the other methods have spin only where it found one. Wavenumbers are with the slab held still, so by the reduced mass the stretch of a bond to one of its atoms is too low, by up to about half where that atom is much the lighter. Reactants and products are each at their lowest found, and apart, from runs that aren't among those timed here. Atoms count as bonded within 1.22 times the sum of their covalent radii plus 0.1 Å, and hollows of different stacking aren't told apart.", "search": "The learned potential PET-MAD began 32 scans, and refined the lowest, which it also tried at 24 other places. Another learned potential climbed from 32 copies of the lowest tops. DFT tried 2 of the lowest paths, and a lower one may exist. Moves between sites and conformers are taken to be faster than the step. One calculator jumped between all these structures, which is the likely cause of any warning on its trajectory's energy.", "known_errors": ["Against 15 barriers of small molecules on Ru, Rh, Ir and NiAl, derived from measurements (three are those of functionals that match molecular beams, one of them RPBE), the mean absolute error was 0.41 eV (46% of the mean size) in rev-vdW-DF2, 0.50 (55%) in r²SCAN+rVV10, 0.35 (39%) in optB88-vdW and 0.16 (18%) in RPBE. On average rev-vdW-DF2 put the 7 from the gas 0.56 eV (77%) too low, the 5 splittings on the surface 0.29 eV (31%) too low and the 3 recombinations 0.28 eV (22%) too high. In rev-vdW-DF2, 29 differences between them of over 0.2 eV (0.87 on average) were 58% off, and 86% had the right sign. So rev-vdW-DF2 missed our pass mark (0.2 eV and 25%, with differences under 50% off and 85% right in sign). RPBE met it. Trends between faces are barely tested. No measured case had a halogen, a precursor or a large ligand, or was on Mo or a silicide.", "In all 26 whole reactions that were checked against tabulated enthalpies (of metal halides, carbonyls and RuO₄), all four methods put the way from the gaseous precursor to the film too far uphill, by a mean 1.6 to 1.9 eV a molecule (47% to 57% of the mean size). Their spread doesn't show this error, and how it's shared among the steps is unknown.", "A random 162 steps were searched again on PET-MAD alone, about three times as hard and from another seed. In rev-vdW-DF2 its top was over 0.1 eV lower (about 14% of a typical barrier) in 24, and that much higher in 11. Only 10 of the lower ones were converged saddles that lead to the products, and those were at most 0.5 eV lower.", "As a test of the program alone, VASP made r²SCAN+rVV10 single points on the same structures for 1099 steps of smaller fragments without spin. Its barriers differed from our DFT code's by a mean 0.004 eV (0.6% of their mean size), and by at most 0.03."], "outcome": "The top is a saddle that was converged on DFT's forces, with a negative curvature along its mode. DFT relaxations from its two sides gave the structures before and after it. Those could stop at 0.05 eV/Å, so either may be a shelf and no true minimum.", "top_above_the_reactants_eV": {"rev-vdW-DF2": 0.34, "r²SCAN+rVV10": 0.42, "optB88-vdW": 0.29, "RPBE": 0.23, "range": "0.19 eV, 59% of their mean size (0.13 eV without RPBE)"}, "reaction_energy_eV": {"rev-vdW-DF2": 0.02, "r²SCAN+rVV10": 0.1, "optB88-vdW": -0.05, "RPBE": -0.07, "range": "0.17 eV, of values near zero (0.15 eV without RPBE)", "signs": "differ"}, "rates": {"about": "By transition-state theory, at kT/h over the highest in free energy of the top and the two sides, with no tunnelling, diffusion or count of equivalent paths. Where two fragments meet, a constant is per site, and is to be multiplied by both coverages. The adsorbate's atoms vibrate harmonically on a rigid slab, with imaginary modes and those under 50 cm⁻¹ raised to that, which understates the entropy of what is loosely bound.", "°C": [200, 300, 400], "forward": {"rev-vdW-DF2_zero_point_change_to_the_top_eV": -0.02, "rev-vdW-DF2_prefactor_over_the_top_at_300_°C_per_s": "6.5e+12", "log10_rate_constant_per_s": {"rev-vdW-DF2": [9.4, 10.0, 10.5], "r²SCAN+rVV10": [8.6, 9.3, 9.9], "optB88-vdW": [9.9, 10.4, 10.8], "RPBE": [10.6, 11.0, 11.3], "range": [2.0, 1.7, 1.4], "range_without_RPBE": [1.3, 1.1, 0.9]}}, "backward": {"rev-vdW-DF2_zero_point_change_to_the_top_eV": -0.01, "rev-vdW-DF2_prefactor_over_the_top_at_300_°C_per_s": "2.5e+12", "log10_rate_constant_per_s": {"rev-vdW-DF2": [9.1, 9.7, 10.1], "r²SCAN+rVV10": [9.1, 9.7, 10.1], "optB88-vdW": [8.8, 9.4, 9.9], "RPBE": [9.4, 9.9, 10.3], "range": [0.6, 0.5, 0.4], "range_without_RPBE": [0.3, 0.3, 0.2]}}}, "in_rev-vdW-DF2": {"apart": {"Ni(CH3NC(CH3)NCH2)*": "Ni to 3 Ni and 2 Si; C to 1 Ni; N to 1 Ni (×2)", "Ni*": "Ni to 4 Ni and 3 Si", "CH3NC(CH3)NCH2*": "C to 1 Ni; N to 1 Si; N to 1 Ni"}, "along_the_path": {"before": {"eV_against_the_top_on_the_structures_mesh": -0.33, "parting_Ni1–N5_Å": 1.96, "bonded": "Ni to 3 Ni and 2 Si; C to 1 Ni; N to 1 Ni (×2)"}, "top": {"eV_against_the_top_on_the_structures_mesh": 0.0, "parting_Ni1–N5_Å": 2.8, "bonded": "Ni to 4 Ni and 2 Si; C to 1 Ni; N to 1 Ni (×2)"}, "after": {"eV_against_the_top_on_the_structures_mesh": -0.07, "parting_Ni1–N5_Å": 3.54, "bonded": "Ni to 4 Ni and 3 Si; C to 1 Ni; N to 1 Ni (×2)"}}, "at_the_top": {"bonds_to_the_slab_Å": {"Ni1–Si(s)": [2.27, 2.28], "Ni1–Ni(s)": [2.39, 2.61, 2.62, 2.65], "C2–Ni(s)": [1.99], "N5–Ni(s)": [1.99], "N11–Ni(s)": [1.92]}, "own_bonds_Å": {"C2–N5": 1.37, "N5–C6": 1.38, "C6–C7": 1.51, "C6–N11": 1.31, "N11–C12": 1.47}, "bader_charge_e": -0.4, "bader_charges_e": {"Ni1": -0.04, "C2": 0.32, "N5": -1.11, "C6": 1.0, "C7": 0.02, "N11": -1.1, "C12": 0.32}, "work_function_eV": {"clean": 4.95, "with_it": 3.79}, "d_band_centre_of_the_bonded_atoms_when_clean_eV": -1.59, "largest_move_of_a_slab_atom_Å": 0.35, "wavenumbers_cm-1": "44i 46 76 89 118 121 162 181 202 221 237 273 336 396 432 524 560 597 686 802 897 966 1001 1050 1072 1100 1127 1195 1338 1348 1381 1412 1424 1443 1452 1456 1525 2913 2934 2973 2980 3016 3017 3065 3078", "structure_Å": "Ni1 0.00 0.00 0.36; C2 0.14 3.24 2.03; H3 -0.93 3.03 2.05; H4 0.48 4.11 2.61; N5 0.99 2.19 1.78; C6 2.17 2.01 2.47; C7 2.21 2.56 3.88; H8 2.92 2.03 4.52; H9 2.53 3.62 3.84; H10 1.22 2.52 4.34; N11 3.17 1.34 1.94; C12 4.33 1.02 2.77; H13 4.04 0.53 3.72; H14 4.97 0.32 2.22; H15 4.93 1.92 3.00; Ni(s) -0.33 -0.41 -1.97; Ni(s) 1.36 1.37 -1.41; Si(s) 1.92 -0.79 -0.58; Si(s) -0.88 1.78 -0.73; Ni(s) 0.28 -2.43 -0.64; Ni(s) -2.41 0.08 -0.65; Ni(s) 0.73 3.26 0.13; Ni(s) 3.39 0.92 0.09"}}, "run_times": ["a search for a fragment's poses with the learned potential PET-MAD (87 atoms): 384 s on 16 vCPUs (AMD EPYC).", "a search for a step's saddles with the learned potential PET-MAD (87 atoms): 1,326 s on 16 vCPUs (AMD EPYC).", "rev-vdW-DF2 search for a saddle and its ends in our DFT code, with the learned potential PET-MAD choosing the steps (87 atoms): 938 s on 16 vCPUs (AMD EPYC).", "rev-vdW-DF2 relaxation of a slab in our DFT code (72 atoms): 23 s on 16 vCPUs (AMD EPYC).", "rev-vdW-DF2 single point on a slab in our DFT code, with a search for lower electronic states, 3 runs (72 to 87 atoms): 17 to 224 s each on 16 vCPUs (AMD EPYC).", "r²SCAN+rVV10 single point on a slab in our DFT code, with a search for lower electronic states, 2 runs (72 to 87 atoms): 100 to 134 s each on 16 vCPUs (AMD EPYC).", "optB88-vdW single point on a slab in our DFT code, with a search for lower electronic states, 2 runs (72 to 87 atoms): 37 to 46 s each on 16 vCPUs (AMD EPYC).", "RPBE single point on a slab in our DFT code, with a search for lower electronic states, 2 runs (72 to 87 atoms): 30 to 42 s each on 16 vCPUs (AMD EPYC).", "searches for saddles and their ends with a learned potential, and not DFT (87 atoms): 32 s on one shared H100.", "rev-vdW-DF2 force constants of an adsorbate by finite differences in our DFT code, 3 runs (87 atoms): 386 to 440 s each on 16 vCPUs (AMD EPYC)."]}